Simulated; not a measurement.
{"formula": "Ta2O5", "space_group": "Pbam", "property": "relaxed structure and formation energy", "method": {"name": "r²SCAN", "program": "dft", "known_error": "On oxides and halides in our tests, it missed measured formation enthalpies by 0.07 eV per atom and volumes by 1% on average. Its competing phases and elements may have used any of our builds. Put on one zero, their energies agreed within 0.13 meV per atom in nine of ten, but about one magnetic run in fifty ended in another state."}, "notes": ["A learned potential took the relaxation's first steps, and DFT finished it. No distortion of lower symmetry was looked for, except any that an order of spins or orbitals brings, so the crystal may be unstable against one.", "The values with spin–orbit coupling rest on a further run, with no atom moved. All the others leave it out.", "The hull is built from a list of measured and predicted phases of these elements, in the same method. Most of those were relaxed by a learned potential and then loosely by DFT, which in a few left the potential's cell as it was.", "In our tests the cohesive energies of 22 transition metals missed by 0.4 eV per atom on average, and a compound carries its elements' errors in proportion.", "A label such as O1 counts that element's sites, in the structure's order.", "The formation energy is relative to bcc Ta and O₂ molecules.", "In a wide-gap oxide of Ti, V, Nb, Ta, Mo or W, the gap in r²SCAN is typically 0 to 15% below the measured edge of absorption, by our tests."], "caution": "Some of these results are doubtful; see the notes after them.", "structure": {"cell": {"a": 5.604, "b": 12.122, "c": 3.564}, "sites": [["Ta", "4g", 0.1473, 0.1424, 0], ["O", "2a", 0, 0, 0], ["O", "4g", 0.1173, 0.7718, 0], ["O", "4h", 0.2363, 0.6179, 0.5]], "relaxed_in": "r²SCAN", "before_relaxation": {"source": "a calculated one from the Alexandria database", "space_group": "Pbam", "cell": {"a": 5.773, "b": 12.012, "c": 3.613}, "sites": [["Ta", "4g", 0.1571, 0.1418, 0], ["O", "2a", 0, 0, 0], ["O", "4g", 0.0924, 0.7645, 0], ["O", "4h", 0.235, 0.6145, 0.5]]}}, "values": {"formation_energy_eV_per_atom": -2.976, "energy_above_hull_meV_per_atom": 114, "cohesive_energy_eV_per_atom": 7.28, "band_gap_eV": 3.56, "gap_is_direct": true, "least_direct_gap_eV": 3.56, "density_g_per_cm3": 6.06, "volume_Å3_per_atom": 17.29, "magnetic_order": "none", "formation_energy_with_spin_orbit_eV_per_atom": -2.972, "band_gap_with_spin_orbit_eV": 3.52, "least_direct_gap_with_spin_orbit_eV": 3.52, "dimensions_of_bonding": 3, "is_polar": false, "nearest_neighbours_Å": {"Ta–O": 1.81}, "neighbours": {"Ta": "5 O at 1.81 to 2.05 Å", "O1": "2 Ta at 1.91 Å (180° apart)", "O2": "2 Ta at 1.81 and 2.05 Å (165° apart)", "O3": "2 Ta at 1.92 Å (136° apart)"}, "shortest_distances_of_other_pairs_Å": {"Ta–Ta": 3.56}, "lowest_mixture_of_other_formulas": [{"formula": "Ta12O29", "space_group": "C2/m", "share_of_atoms": 0.651, "formation_energy_eV_per_atom": -3.042, "structure_is_by_analogy": true}, {"formula": "Ta3O8", "space_group": "Pmma", "share_of_atoms": 0.349, "formation_energy_eV_per_atom": -2.861, "structure_is_from": "the Materials Project"}], "energy_above_that_mixture_meV_per_atom": 2}, "measured": ["Measured on Ta2O5 (phase not stated): band gap 3.9 eV.", "Measured on Ta2O5 (Amm2): band gap 4.0 eV (powder, diffuse reflectance).", "Measured on Ta2O5 (phase not stated): band gap 4.0 eV.", "Measured on Ta2O5 (phase not stated): cohesive energy 7.16 eV per atom (atomization enthalpy at 298 K, from measured heats, thermochemical cycle).", "Measured on Ta2O5 (phase not stated): density 8.2 g/cm³ (given as specific gravity).", "Measured on Ta2O5 (phase not stated): density 8.2 g/cm³ (printed as specific gravity).", "Measured on Ta2O5 (phase not stated): formation enthalpy -2100 kJ/mol (298 K).", "Measured on Ta2O5 (β, orthorhombic): formation enthalpy -2047.3 kJ/mol.", "Measured on Ta2O5 (Pmmm): volume 12.73 Å³/atom (diffraction)."], "notes_on_the_results": {"notes": ["Through its 5 O, Ta shares corners with 5 Ta (Ta–O–Ta 136 to 180°).", "The crystal lies 114 meV per atom above another structure of this formula, one built by analogy with a form of Nb₂O₅, in space group C2/c. That structure has a formation energy of −3.090 eV per atom and 12.0 Å³ per atom, and is listed with 14 atoms in its primitive cell. On its own mesh of k-points, that structure's gap is 3.7 eV in r²SCAN.", "Another structure of this formula, one from the Materials Project in space group C2/m, lies 101 meV per atom below the crystal.", "No moments survive from a start with parallel spins.", "The band gap is direct, at the zone-boundary point k = (0, 0, 0.5). Here k is in the reciprocal axes of the conventional cell."]}, "run_times": {"relaxation_and_ground_state": ["The learned potential PET-MAD, first guess at the structure, which DFT may not use (14 atoms): 14 s on 4 vCPUs (Intel Xeon).", "r²SCAN single point, 3 runs (14 atoms): from 6 s (24 k-points) to 14 s (160 k-points) on 4 vCPUs (AMD EPYC), summing to 32 s.", "r²SCAN relaxation (14 atoms, 32 k-points, 10 steps): 21 s on 4 vCPUs (AMD EPYC).", "r²SCAN single point with band energies (14 atoms, 48 k-points, bands at 69 k-points): 6 s on 16 vCPUs (AMD EPYC).", "r²SCAN single point with band energies (14 atoms, 48 k-points, bands at 13 k-points): 9 s on 4 vCPUs (AMD EPYC).", "r²SCAN+SOC single point with band energies (14 atoms, 24 k-points, bands at 11 k-points): 7 s on 16 vCPUs (AMD EPYC).", "Together these used 8.5 vCPU-minutes."]}}